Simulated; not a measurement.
{"formula": "La2CuAu", "space_group": "Pmn2_1", "property": "plasma frequency and Fermi velocity", "method": {"name": "r²SCAN", "program": "The DFT code and BoltzTraP2 26.3.1", "known_error": "In our tests on 28 metals, its plasma frequencies missed the measured ones by 13% in the median and were mostly too high, most of all in the magnets Fe and FeSn, at 1.7 and 2.6 times the measured."}, "notes": ["BoltzTraP2 interpolated the bands from 8000 irreducible k-points. The sums over the Fermi surface are at 300 K, without spin–orbit coupling. The plasma frequency is Drude's, unscreened. All electrons are taken to have one mean free path λ, which isn't calculated. Correlations that make electrons heavier are left out."], "caution": "The crystal's structure or ground state is in some doubt; see the notes after the results.", "values": {"plasma_frequency_eV": 2.41, "rms_fermi_velocity_1e5_m_per_s": 3.38, "resistivity_times_mean_free_path_1e-16_ohm_m2": 31.8, "lowest_plasma_frequency_eV": 2.1, "highest_plasma_frequency_eV": 2.56, "resistivity_times_mean_free_path_along_best_axis_1e-16_ohm_m2": 29.5, "resistivity_times_mean_free_path_along_worst_axis_1e-16_ohm_m2": 35.8}, "structure": {"cell": {"a": 4.754, "b": 7.66, "c": 5.803}, "sites": [["La", "2a", 0, 0.0671, 0], ["La", "2a", 0, 0.5665, 0.2447], ["Cu", "2a", 0, 0.2139, 0.4989], ["Au", "2a", 0, 0.7132, 0.7463]], "relaxed_in": "r²SCAN", "starting_structure": "a calculated one from the Open Quantum Materials Database"}, "ground_state": {"method": "r²SCAN", "program": "dft", "energy_above_hull_meV_per_atom": 12, "magnetic_order": "none"}, "notes_on_the_results": {"notes": ["The plasma frequency is 2.56 eV along b, 2.54 along c and 2.10 along a, with a root mean square of 2.41. On their own k-mesh, these sums have 0.51 states per eV and atom at the Fermi level.", "The resistivity times λ is 29.5 × 10⁻¹⁶ Ω m² along c, 30.6 along b and 35.8 along a, with a harmonic mean of 31.8.", "The remaining notes are on the crystal's structure and ground state.", "Learned potentials relaxed some other structures of this formula and put them higher, and DFT didn't calculate them, so one may still be lower."]}, "run_times": {"this_property": ["r²SCAN single point with band energies (8 atoms, 224 k-points, bands at 72 k-points): 37 s on 4 vCPUs (AMD EPYC).", "r²SCAN single point with band energies, 18 runs (8 atoms, 224 k-points): from 19 s (bands at 180 k-points) to 58 s (bands at 1,143 k-points) on 16 vCPUs (AMD EPYC), summing to 13 min.", "BoltzTraP2, band interpolation and Boltzmann transport, 5 runs (8 atoms, 8 bands): from 3 s (72 irreducible k-points) to 47 s (2,898 irreducible k-points) on 4 vCPUs (Intel Xeon), summing to 65 s.", "BoltzTraP2, band interpolation and Boltzmann transport (8 atoms, 8 bands, 8,000 irreducible k-points): 3.6 min on 32 vCPUs (AMD EPYC).", "Together these used 5.6 vCPU-hours."]}}